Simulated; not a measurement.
{"formula": "LiH", "space_group": "Fm-3m", "property": "sound speeds, the Debye temperature, and rough estimates of the thermal conductivity", "method": {"name": "Christoffel's equation for sound, starting from the crystal as relaxed in optB88-vdW", "program": "VASP 6.6.1", "run_in": "optB88-vdW", "by_quantity": ["Debye temperature, longitudinal speed of sound, transverse speed of sound: optB88-vdW, from the elastic constants"], "in_general": "The elastic constants, from strained cells in the ground state's own method, give the speeds and the Debye temperature. Cahill's model gives the conductivity of a glass, and Slack's formula a rough one for the crystal, with no scattering calculated and the anharmonicity guessed from Poisson's ratio. In our test on 51 measured crystals, with r²SCAN's elastic constants, Slack's was typically off by a factor of 2.6, either way. The ground state's own program gives the stresses. Our own scripts fit the elastic constants to them, and apply the published formulas."}, "structure": {"cell": {"a": 4.003}, "sites": [["Li", "4a", 0, 0, 0], ["H", "4b", 0.5, 0.5, 0.5]], "relaxed_in": "optB88-vdW", "starting_structure": "a measured one, of the deuterated compound, from the Crystallography Open Database"}, "values": {"longitudinal_sound_speed_of_a_polycrystal_in_km/s": 10.61, "shear_sound_speed_of_a_polycrystal_in_km/s": 7.2, "Debye_mean_of_the_sound_speeds_in_km/s": 7.82, "highest_sound_speed_in_any_direction_in_km/s": 11.22, "lowest_sound_speed_in_any_direction_in_km/s": 6.31, "acoustic_impedance_of_a_polycrystal_in_MRayl": 8.7, "Debye_temperature_from_the_elastic_constants_in_K": 1163, "least_lattice_thermal_conductivity_at_300_K_by_Cahill's_model_in_W/(m_K)": 1.88, "lattice_thermal_conductivity_at_300_K_by_Slack's_formula_in_W/(m_K)": 110.5}, "notes_on_the_results": {"notes": ["Sound, from the elastic constants by VASP's optB88-vdW: in a polycrystal 10.61 km/s lengthwise and 7.20 in shear, from a bulk modulus of 35.7 GPa, a shear modulus of 42.7 GPa and a density of 0.82 g/cm³. Its acoustic impedance is 8.7 MRayl.", "The three waves' speeds in km/s are 9.82, 7.87 and 7.87 along a. Over all directions they range from 6.31 to 11.22.", "Debye temperature: 1163 K, from a mean speed of 7.82 km/s, which is over the single crystal's directions and weights the slowest waves most.", "Cahill's model gives 1.88 W/(m K) at 300 K for the conductivity that its lattice would have as a glass, which is roughly the least that it could have.", "Slack's formula gives 110 W/(m K) at 300 K, for 2 atoms in the primitive cell and a Grüneisen parameter of 0.90, which is only guessed from Poisson's ratio, 0.07. No scattering of phonons was calculated."]}, "run_times": {"this_calculation": ["The learned potential PET-OMat, finite-difference Hessian to precondition DFT's relaxation, 2 runs (2 atoms): 1 s each on 4 vCPUs (AMD EPYC).", "VASP, optB88-vdW relaxation in a fixed cell for the elastic constants, 2 runs (2 atoms, 10×10×10 k-mesh, 1 step): 8 to 15 s each on 16 vCPUs (AMD EPYC).", "Together these used 6.3 vCPU-minutes."]}}